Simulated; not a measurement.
{"formula": "LiNi2P3O10", "space_group": "P2_1/m", "property": "band gap and magnetic moments under pressure", "method": {"name": "r²SCAN+U (U = 2.4 eV on Ni), from cells of slightly less and more volume with the shape and atoms relaxed, at 0 K", "program": "dft", "known_error": "In our tests of r²SCAN on nine mostly stiff crystals without moments, the gap's dE/d ln V was on average 1.0 eV from the measured one and its dE/dP 7 meV per GPa, though a soft crystal's error per GPa can be many times that, and those tests say nothing of a magnet's slopes."}, "notes": ["The remaining notes are on the crystal's structure and ground state.", "In our tests on oxides of divalent Mn or Ni, the gap in r²SCAN with a U was mostly too narrow, by up to 1.8 eV.", "r²SCAN+U can choose the wrong magnetic order, or give one to a crystal that really has none."], "caution": "Some of these results are doubtful; see the notes after them.", "values": {"gap_slope_with_pressure_meV_per_GPa": null, "gap_slope_with_log_volume_eV": null, "least_direct_gap_slope_with_log_volume_eV": -2.9, "log_moment_slope_with_log_volume": 0.01, "hydrostatic_bulk_modulus_GPa": 117}, "structure": {"cell": {"a": 4.588, "b": 8.366, "c": 8.923, "beta": 98.01}, "sites": [["Li", "2a", 0, 0, 0], ["Ni", "4f", 0.0357, 0.0694, 0.3366], ["P", "2e", 0.3322, 0.25, 0.8214], ["P", "2e", 0.4632, 0.25, 0.146], ["P", "2e", 0.6016, 0.25, 0.5347], ["O", "2e", 0.2931, 0.25, 0.4458], ["O", "2e", 0.5538, 0.25, 0.9758], ["O", "2e", 0.5681, 0.25, 0.7104], ["O", "2e", 0.7677, 0.25, 0.2398], ["O", "4f", 0.1593, 0.0977, 0.8123], ["O", "4f", 0.2292, 0.5969, 0.4869], ["O", "4f", 0.2886, 0.0982, 0.1602]], "relaxed_in": "r²SCAN+U (U = 2.4 eV on Ni)", "starting_structure": "a measured one from the Crystallography Open Database"}, "ground_state": {"method": "r²SCAN+U", "program": "dft", "energy_above_hull_meV_per_atom": 0, "band_gap_eV": 4.38, "magnetic_order": "antiferromagnetic"}, "notes_on_the_results": {"notes": ["With 2% less and more volume (steps of 0.02 in ln V), and the shape and atoms relaxed, in the same magnetic order, the pressure changes by +2.44 and −2.26 GPa, which is a bulk modulus of 117 GPa. Each 1% of volume changes a by 0.36%, b by 0.44% and c by 0.23%, and the angles too.", "The r²SCAN+U gap changes by +49 meV when squeezed and by −57 meV when stretched. Those make no single slope. The squeezed side alone gives a dE/d ln V of −2.45 eV and the stretched side −2.85, and neither counts as a result.", "The least direct gap changes by +54 meV when squeezed and by −62 meV when stretched, so its dE/d ln V is −2.90 eV and its dE/dP is 24.6 meV per GPa.", "The integral of the spin density's size, which is 0.25 μB per atom, changes by −0.01% when squeezed and by +0.01% when stretched, so d ln m/d ln V is 0.01."]}, "run_times": {"this_property": ["r²SCAN+U relaxation in a fixed cell, 7 runs (32 atoms, 126 k-points, spin-polarised): from 69 s (2 steps) to 2.5 min (7 steps) on 16 vCPUs (AMD EPYC), summing to 12 min.", "r²SCAN+U single point with band energies, 3 runs (32 atoms, 126 k-points, bands at 68 k-points, spin-polarised): 52 to 60 s each on 16 vCPUs (AMD EPYC), summing to 2.7 min.", "Together these used 4.1 vCPU-hours."]}}